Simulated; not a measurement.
{"formula": "Y2Se3", "space_group": "Fddd", "property": "point defect", "of": {"defect": "interstitial Li"}, "method": {"name": "HSE06 supercell at one k-point, with the atoms held where r²SCAN+rVV10 left them after a search in PBEsol, and corrected for its size", "program": "VASP 6.6.1, with our DFT code for the band gap and the permittivities, and pydefect 0.10.1 for the correction"}, "notes": ["Charges from +1 to −1 were calculated, in a supercell of 60 atoms whose images lie 11.5 Å apart. There, at one mean-value k-point, away from Γ, VASP relaxed eight defect structures with PBEsol, and then, with r²SCAN+rVV10, the best at each charge that the defect held. A relaxation stops, often at its first step in the second functional, once it is predicted to gain under 4 meV more in the first or 8 meV in the second, and that gain is counted. One that runs out of steps may have up to 50 meV left. The size correction (after Kumagai and Oba) uses a static permittivity of 14.3 to 15.1 by axis.", "Only its likeliest places were calculated, so a lower one may have been missed. Only the nearest neighbours are listed, so longer bonds may be left out.", "A shallow level's depth isn't the hybrid's own, since the model takes its mass and permittivity from the study in r²SCAN.", "The remaining notes are on the crystal's structure and ground state.", "The gap in r²SCAN+rVV10 is typically 20 to 30% too narrow, by our tests."], "caution": "Some of these results are doubtful; see the notes after them.", "structure": {"origin_choice": 2, "cell": {"a": 8.176, "b": 11.46, "c": 24.404}, "sites": [["Y", "16g", 0.125, 0.125, 0.0409], ["Y", "16g", 0.125, 0.125, 0.3779], ["Se", "16e", 0.368, 0.125, 0.125], ["Se", "32h", 0.1178, 0.3729, 0.2063]], "relaxed_in": "r²SCAN+rVV10", "starting_structure": "a calculated one from the Materials Project"}, "values": {"host_band_gap_eV": 2.07, "stable_charges": [1, 0], "transition_levels": [{"charges": "+1/0", "above_valence_band_eV": 2.05, "below_conduction_band_eV": 0.03, "kind": "shallow donor"}]}, "ground_state": {"method": "r²SCAN+rVV10", "program": "our DFT code", "energy_above_hull_meV_per_atom": 0, "magnetic_order": "none"}, "notes_on_the_results": {"notes": ["VASP then ran HSE06 on two of the defect's structures and on the perfect cell, with the atoms held. Those are the states that were stable in r²SCAN or might become so, and the hybrid hasn't tested any other charge. The valence-band top is the perfect cell's highest level, moved by r²SCAN's step from its k-point to the true top, and the gap of 2.1 eV is HSE06's by our DFT code.", "As the Fermi level rises through the gap, the defect's charge goes from +1 to 0. (+1/0) is shallow: no deeper state of its electron was found, and a hydrogen-like model with a calculated band mass of 0.46 free-electron masses binds it by roughly 0.028 eV. No negative state was found to be stable in the gap.", "Counting from the valence-band top, the study from r²SCAN+rVV10's energies, in the same gap, has (+1/0) shallow, about 0.028 eV from the conduction-band bottom by a hydrogen-like model.", "At a charge of +1, it has 6 Se at 2.80 to 2.97 Å.", "In HSE06 some of the charge is in a band at a charge of 0, so that state is left out.", "These further numbers aren't settled. A state at a charge of 0 isn't counted, since some of the charge is in a band. If it is counted, then by HSE06's own states, at +1 and 0, (+1/0) lies 0.17 eV inside the conduction band. The energy of so spread an electron depends on the cell. At its one k-point, the perfect crystal's lowest empty level lies 0.36 eV above the conduction-band bottom, and the electron gains up to 0.08 eV by exchange with itself."], "on_the_method": {"known_error": "This sort of defect wasn't checked systematically, but donors' levels deeper than 0.1 eV were 0.3 eV from measured ones on average, and anion vacancies' 0.5 eV."}}, "run_times": {"this_property": ["Our DFT code, r²SCAN single point (20 atoms, 25 k-points): 19 s on 4 vCPUs (AMD EPYC).", "Our DFT code, r²SCAN single point (20 atoms, 96 k-points): 13 s on 16 vCPUs (AMD EPYC).", "Our DFT code, r²SCAN single point with band energies (20 atoms, 25 k-points, bands at 33 k-points): 14 s on 16 vCPUs (AMD EPYC).", "Our DFT code, r²SCAN single point with band energies (20 atoms, 25 k-points, bands at 8 k-points): 22 s on 4 vCPUs (AMD EPYC).", "Our DFT code, HSE06 single point with band energies (20 atoms, 25 k-points, bands at 1 k-point): 2.8 min on 32 vCPUs (AMD EPYC).", "Our DFT code, r²SCAN single point with band energies (20 atoms, 32 k-points, bands at 4 k-points): 20 s on 4 vCPUs (AMD EPYC).", "Our DFT code, r²SCAN DFPT Γ-point phonons, permittivity and Born charges with their ground state (20 atoms, 32 k-points, further k-points of its own for the field's response): 2.4 min on 16 vCPUs (AMD EPYC).", "pydefect, finite-size charge corrections, 9 runs: 2 to 3 s each on 4 vCPUs (AMD EPYC), summing to 24 s.", "Its runs, timed or not, include those on the perfect crystal, and the semilocal search for the defect's structures."]}}